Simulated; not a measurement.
{"formula": "SrAu10In", "space_group": "Pmmm", "property": "relaxed structure and formation energy", "method": {"name": "r²SCAN", "program": "dft", "known_error": "On alloys and other crystals with few anions or none in our tests, it missed measured formation enthalpies by 0.05 eV per atom and volumes by 1.5% on average. Its competing phases and elements may have used any of our builds. Put on one zero, their energies agreed within 0.13 meV per atom in nine of ten, but about one magnetic run in fifty ended in another state."}, "notes": ["A learned potential took the relaxation's first steps, and DFT finished it. No distortion of lower symmetry was looked for, except any that an order of spins or orbitals brings, so the crystal may be unstable against one.", "The values with spin–orbit coupling rest on a further run, with no atom moved. All the others leave it out.", "The hull is built from a list of measured and predicted phases of these elements, in the same method. Most of those were relaxed by a learned potential and then loosely by DFT, which in a few left the potential's cell as it was.", "In our tests the cohesive energies of 22 transition metals missed by 0.4 eV per atom on average, and a compound carries its elements' errors in proportion.", "The states at the Fermi level are averaged over about 0.1 eV.", "A label such as Au1 counts that element's sites, in the structure's order.", "The formation energy is relative to fcc Sr (ferromagnetic in r²SCAN, unlike the real metal; the moments lower that metal by about 8 meV per Sr atom), fcc Au and tetragonal In.", "Our list of phases has no other structure of this formula, so none was compared."], "structure": {"cell": {"a": 4.66, "b": 5.638, "c": 9.578}, "sites": [["Sr", "1a", 0, 0, 0], ["Au", "1d", 0.5, 0, 0.5], ["Au", "1f", 0.5, 0.5, 0], ["Au", "2q", 0, 0, 0.3411], ["Au", "2r", 0, 0.5, 0.1909], ["Au", "4v", 0.5, 0.2429, 0.2426], ["In", "1g", 0, 0.5, 0.5]], "relaxed_in": "r²SCAN", "before_relaxation": {"source": "a calculated one from the Alexandria database", "space_group": "Pmmm", "cell": {"a": 4.666, "b": 5.721, "c": 9.747}, "sites": [["Sr", "1a", 0, 0, 0], ["Au", "1d", 0.5, 0, 0.5], ["Au", "1f", 0.5, 0.5, 0], ["Au", "2q", 0, 0, 0.3409], ["Au", "2r", 0, 0.5, 0.1886], ["Au", "4v", 0.5, 0.2429, 0.2425], ["In", "1g", 0, 0.5, 0.5]]}}, "values": {"formation_energy_eV_per_atom": -0.25, "energy_above_hull_meV_per_atom": 38, "cohesive_energy_eV_per_atom": 3.45, "band_gap_eV": 0.0, "states_at_fermi_level_per_eV_per_atom": 0.34, "unenhanced_sommerfeld_coefficient_mJ_per_K2_per_mol_of_atoms": 0.79, "density_g_per_cm3": 14.34, "volume_Å3_per_atom": 20.97, "magnetic_order": "none", "formation_energy_with_spin_orbit_eV_per_atom": -0.253, "band_gap_with_spin_orbit_eV": 0.0, "states_at_fermi_level_with_spin_orbit_per_eV_per_atom": 0.33, "dimensions_of_bonding": 3, "is_polar": false, "nearest_neighbours_Å": {"Au–Au": 2.74, "Au–In": 2.96, "Sr–Au": 3.27}, "neighbours": {"Sr": "18 Au at 3.27 to 3.66 Å", "Au1": "8 Au (4 at 2.78 and 4 at 2.82 Å) and 4 In at 3.66 Å [distorted icosahedron]", "Au2": "8 Au (4 at 2.74 and 4 at 2.96 Å) and 4 Sr at 3.66 Å", "Au3": "9 Au at 2.78 to 3.16 Å, 2 In at 3.20 Å and 1 Sr at 3.27 Å", "Au4": "8 Au (4 at 2.79, 2 at 2.96 and 2 at 3.16 Å), 1 In at 2.96 Å and 2 Sr at 3.36 Å", "Au5": "8 Au at 2.74 to 2.90 Å and 2 Sr at 3.56 Å", "In": "18 Au (6 at 2.96 to 3.20 and 12 at 3.66 to 3.69 Å)"}, "lowest_mixture_of_other_formulas": [{"formula": "Au5In", "space_group": "R32", "share_of_atoms": 0.5, "formation_energy_eV_per_atom": -0.095, "structure_is_from": "Alexandria"}, {"formula": "SrAu5", "space_group": "P6/mmm", "share_of_atoms": 0.5, "formation_energy_eV_per_atom": -0.482, "structure_is_from": "the Materials Project"}], "energy_above_that_mixture_meV_per_atom": 38}, "notes_on_the_results": {"notes": ["The relaxed crystal is itself among the listed phases, one from Alexandria.", "No lower state came from starting with parallel spins."]}, "run_times": {"relaxation_and_ground_state": ["The learned potential PET-MAD, first guess at the structure, which DFT may not use (12 atoms): 14 s on 4 vCPUs (AMD EPYC).", "r²SCAN single point, 4 runs (12 atoms): from 12 s (40 k-points, spin-polarised) to 51 s (140 k-points, spin-polarised, light settings) on 4 vCPUs, summing to 2.0 min.", "r²SCAN single point (12 atoms, 378 k-points): 11 s on 16 vCPUs (AMD EPYC).", "r²SCAN relaxation, 2 runs (12 atoms): 8 s (150 k-points, 5 steps) and 12 s (378 k-points, 4 steps) on 16 vCPUs (AMD EPYC).", "r²SCAN single point with band energies (12 atoms, 180 k-points, bands at 170 k-points): 19 s on 16 vCPUs (Intel Xeon).", "r²SCAN single point with density of states (12 atoms, 105 k-points, 840-point k-mesh for the density of states): 16 s on 16 vCPUs (Intel Xeon).", "r²SCAN+SOC single point with density of states (12 atoms, 105 k-points, 840-point k-mesh for the density of states): 2.1 min on 16 vCPUs (Intel Xeon).", "Together these used 61 vCPU-minutes."]}}